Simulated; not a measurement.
{"formula": "AgF", "space_group": "Fm-3m", "property": "phonon spectrum", "method": {"name": "harmonic phonons by finite displacements in r²SCAN", "program": "Our DFT code for the forces and phonopy 4.13 for the interpolation, with our own scripts for the force constants and sums", "known_error": "In our tests of r²SCAN, 11 of 136 crystals with a measured structure had an imaginary mode, and in 7 crystals whose lowest mode was at 20i to 73i cm⁻¹, VASP's lay within 9 cm⁻¹ of it."}, "notes": ["The force constants are from frozen waves at 8 distinct wavevectors, on a superlattice that is at least 13 Å across. The softest waves were calculated again with more k-points.", "The electrons are smeared by 0.15 eV, which weakens any anomaly that comes from the Fermi surface.", "The zone's boundary is listed only where a wave doubles the cell.", "In a metal an imaginary mode can depend on the functional: in our test on a compound without moments, one of about 70i cm⁻¹ in r²SCAN was a real 75 in PBEsol.", "The k-points can move a metal's low modes far: in our tests a denser mesh raised one by half in one metal, and made a large imaginary one real in another.", "The dispersion's lines are in the reciprocal axes of the conventional cell, and run from Γ up to the wave that doubles the primitive cell. A point with * is interpolated, which is least sure for the lowest branches, and can make a real mode imaginary. A mode with * that lies below the lowest calculated one may be the interpolation's own error.", "A negative frequency is an imaginary one.", "Wavevectors q are in the reciprocal axes of the conventional cell.", "The remaining notes are on the crystal's structure and ground state.", "A real form can lie above another if it is made at high pressure or temperature. DFT can also misrank two forms, as r²SCAN puts rutile above anatase, and hcp Co above bcc.", "r²SCAN puts Cu's and Ag's filled d levels too high, so such a compound's gap is typically 1 to 2 eV too narrow, and can close."], "caution": "Some of these results are doubtful; see the notes after them.", "structure": {"cell": {"a": 4.921}, "sites": [["Ag", "4a", 0, 0, 0], ["F", "4b", 0.5, 0.5, 0.5]], "relaxed_in": "r²SCAN", "starting_structure": "a measured one from the Crystallography Open Database"}, "values": {"has_imaginary_modes": true, "most_imaginary_frequency_cm-1": -20, "most_imaginary_at": "q = (1/2, 1/2, 0)", "highest_frequency_cm-1": 282, "optical_frequencies_at_gamma_cm-1": [192, 192, 192], "frequencies_at_zone_boundary_cm-1": {"X": [-18, -18, 19, 213, 213, 237], "L": [77, 77, 84, 84, 123, 271]}, "dispersion_cm-1": {"(ζ, 0, 0)": {"ζ = 0": [0, 0, 0, 192, 192, 192], "ζ = 1/4*": [-8, -8, 61, 197, 197, 212], "ζ = 1/2": [-17, -17, 102, 202, 202, 226], "ζ = 3/4*": [-16, -16, 82, 208, 208, 231], "ζ = 1": [-18, -18, 19, 213, 213, 237]}, "(ζ, ζ, 0)": {"ζ = 0": [0, 0, 0, 192, 192, 192], "ζ = 1/4*": [-8, 37, 75, 156, 202, 249], "ζ = 1/2": [-20, 67, 96, 111, 213, 247], "ζ = 7/12*": [-22, 43, 107, 124, 218, 237], "ζ = 3/4*": [-17, -1, 78, 179, 226, 229], "ζ = 1": [-18, -18, 19, 213, 213, 237]}, "(ζ, ζ, ζ)": {"ζ = 0": [0, 0, 0, 192, 192, 192], "ζ = 1/8*": [18, 18, 47, 185, 185, 229], "ζ = 1/4": [36, 36, 85, 159, 159, 275], "ζ = 3/8*": [55, 55, 112, 119, 119, 280], "ζ = 1/2": [77, 77, 84, 84, 123, 271]}}, "density_of_states": {"bin_width_cm-1": 20, "percent_of_modes": [6, 8, 8, 7, 10, 5, 4, 4, 6, 8, 8, 6, 7, 4, 0], "percent_imaginary": 8.6}, "mean_frequency_cm-1": null, "zero_point_energy_meV_per_atom": null, "vibrational_entropy_J_per_K_mol_atoms": null, "isochoric_heat_capacity_J_per_K_mol_atoms": null}, "measured": ["Measured: zone-centre TO phonon 5.1 THz (NaCl structure).", "Measured: zone-centre TO phonon 176 cm⁻¹ (low temperature)."], "ground_state": {"method": "r²SCAN", "program": "our DFT code", "energy_above_hull_meV_per_atom": 20, "magnetic_order": "none"}, "notes_on_the_results": {"notes": ["There are imaginary modes at 4 of the 8 wavevectors that were calculated. The lowest calculated mode is 20i cm⁻¹ at q = (1/2, 1/2, 0). It has 83% of its kinetic energy on Ag and 17% on F, and moves the atoms mostly across the wavevector. So the crystal, as calculated, would probably distort at 0 K, unless zero-point motion prevents it. Heat can make such a structure stable, which harmonic phonons can't show.", "The sums over the modes don't count as values, since they need every mode to be real. With every imaginary mode, which is 8.6% of all, taken as a real one of the same size, the sums over the zone give a mean frequency of 124 cm⁻¹, a zero-point energy of 23.2 meV per atom, and at 298 K an entropy of 48.3 and a heat capacity of 23.9 J/(K·mol of atoms).", "It's calculated as a metal, without LO–TO splitting, so if the real crystal has a gap, the top of each band of modes may be too low.", "The remaining notes are on the crystal's structure and ground state.", "The crystal lies 20 meV per atom above another structure of this formula, one from our own calculations in space group P6_3/mmc."]}, "run_times": {"this_property": ["Our DFT code, r²SCAN single point, 2 runs (2 atoms): 15 s (20×20×20 k-mesh) and 23 s (28×28×28 k-mesh) on 4 vCPUs (Intel Xeon).", "Our DFT code, r²SCAN single point, 16 runs: from 24 s (4 atoms, 4,000 k-points) to 3.3 min (8 atoms, 5,488 k-points) on 16 vCPUs, summing to 20 min.", "phonopy, phonon spectrum and thermal properties from given force constants (2 atoms): 2 s on 4 vCPUs (AMD EPYC).", "phonopy, phonon density of states from given force constants (2 atoms): 3 s on 4 vCPUs (AMD EPYC).", "phonopy, phonon dispersion from given force constants (2 atoms): 2 s on 4 vCPUs (AMD EPYC).", "Together these used 5.5 vCPU-hours."]}}